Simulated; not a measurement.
{"material": "amorphous Sn₀.₈La₀.₂O₁.₉ on 4H-SiC", "family": "amorphous insulators on GaN and silicon carbide", "design": {"channel": "4H-SiC", "host": "Sn", "guest": "La", "share": 0.2, "nitrogen": 0}, "what": "one periodic stack of amorphous Sn₀.₈La₀.₂O₁.₉ and 4H-SiC(0001), with two interfaces", "formula": "La6Sn24C120H24O69Si120", "method": "Quenched from the melt with the learned potential PET-MAD, and partly relaxed in r²SCAN with the channel's inner planes held. The barriers use this stack's line-up, HSE06 edges for the channel, and dielectric-dependent PBE0 edges for the vibrating glass. The channel is two mirrored halves, whose backs are capped with hydrogen and face each other across a gap.", "check_against_measurements": {"summary": "Barriers for holes were compared with 18 photoemission values from three groups, mostly of simple oxides on GaN. A change of insulator within one group's values was 0.63 eV off, against 1.03 eV for predicting no change, but among the metal oxides alone it was hardly better than predicting no change. Barriers for electrons failed the same check (1.6 eV off, no better than no change), and oxynitrides, the interface's own dipole and the other properties are unchecked.", "properties": {"barrier for holes": {"bar": "missed, with an error in a change of 0.63 eV, where 0.5 was allowed and predicting no change gives 1.03", "least_change_taken_as_resolved": "0.65 eV"}}, "failed": {"barrier for electrons": "an error in a change of 1.63 eV, against a bar of 0.50 and 1.60 for predicting no change"}}, "known_limit": "Against 12 measured cases on GaN and SiC, ten of this method's conduction edges were within about 0.8 eV, as often high as low. MgO's was about 3 eV too low, and that of an oxide of Al and Ti 1.5 eV too high. So a change in the barrier for electrons between insulators was no better than predicting none.", "caveats": ["By our own rule, a cell is partly crystallised if its cations' strongest Bragg peak is over half a perfect crystal's. Glassy ones have 0.15 to 0.4 of it, and some lie between.", "The hybrid's gaps of these glasses can miss those of real films by about 2 eV either way. Silica's is 9.9 eV against a measured 8.9 (Afanas'ev and Stesmans, 2000), and MgO's barriers on GaN are 2.3 eV for holes and 0.1 for electrons, against a measured 1.2 and 2.8 (Supardan and colleagues, 2019)."], "quench_ps": 13.8, "partly_crystallised": false, "strongest_bragg_peak_of_the_cations": 0.394, "barriers_ev": {"electrons": -1.297, "holes": 1.762}, "r2scan_gap_at_one_k_point_ev": 1.162, "largest_force_left_ev_angstrom": 0.194, "structure_from_learned_potential": {"lattice_angstrom": [[9.228, 5.328, 0.0], [-9.228, 5.328, 0.0], [0.0, 0.0, 43.217]], "sites_fractional": [["Si", 0.9977, 0.5001, 0.6348], ["Si", 0.1629, 0.8352, 0.6359], ["Si", 0.0, 0.0037, 0.6335], ["Si", 0.1636, 0.3353, 0.6346], ["Si", 0.3327, 0.6735, 0.636], ["Si", 0.3302, 0.1691, 0.6352], ["Si", 0.5009, 0.5017, 0.6343], ["Si", 0.6671, 0.8336, 0.6326], ["Si", 0.4993, 0.0002, 0.633], ["Si", 0.6621, 0.3319, 0.6344], ["Si", 0.8315, 0.6677, 0.6346], ["Si", 0.8315, 0.1686, 0.633], ["C", 0.1643, 0.6684, 0.6201], ["C", 0.3316, 0.0014, 0.6201], ["C", 0.1656, 0.1697, 0.6191], ["C", 0.332, 0.5034, 0.6208], ["C", 0.4999, 0.8343, 0.6189], ["C", 0.4973, 0.3334, 0.6192], ["C", 0.6664, 0.6673, 0.6185], ["C", 0.8328, 0.0023, 0.6187], ["C", 0.6652, 0.1674, 0.6186], ["C", 0.8308, 0.5, 0.6199], ["C", 0.9979, 0.8351, 0.6195], ["C", 0.9982, 0.3345, 0.619], ["Si", 0.1662, 0.6671, 0.5767], ["Si", 0.3326, 0.0001, 0.5766], ["Si", 0.1668, 0.1673, 0.5761], ["Si", 0.3329, 0.5008, 0.5769], ["Si", 0.4995, 0.833, 0.5759], ["Si", 0.4993, 0.3331, 0.5762], ["Si", 0.6667, 0.6664, 0.5758], ["Si", 0.8334, 0.0004, 0.5756], ["Si", 0.6664, 0.1669, 0.5757], ["Si", 0.8329, 0.5001, 0.5765], ["Si", 0.9997, 0.8334, 0.5763], ["Si", 0.9999, 0.3337, 0.5759], ["C", 0.1667, 0.5, 0.5614], ["C", 0.3333, 0.8333, 0.5614], ["C", 0.1667, 1.0, 0.5614], ["C", 0.3333, 0.3333, 0.5614], ["C", 0.5, 0.6667, 0.5614], ["C", 0.5, 0.1667, 0.5614], ["C", 0.6667, 0.5, 0.5614], ["C", 0.8333, 0.8333, 0.5614], ["C", 0.6667, 1.0, 0.5614], ["C", 0.8333, 0.3333, 0.5614], ["C", 0.0, 0.6667, 0.5614], ["C", 0.0, 0.1667, 0.5614], ["Si", 0.1667, 0.5, 0.5176], ["Si", 0.3333, 0.8333, 0.5176], ["Si", 0.1667, 1.0, 0.5176], ["Si", 0.3333, 0.3333, 0.5176], ["Si", 0.5, 0.6667, 0.5176], ["Si", 0.5, 0.1667, 0.5176], ["Si", 0.6667, 0.5, 0.5176], ["Si", 0.8333, 0.8333, 0.5176], ["Si", 0.6667, 1.0, 0.5176], ["Si", 0.8333, 0.3333, 0.5176], ["Si", 0.0, 0.6667, 0.5176], ["Si", 0.0, 0.1667, 0.5176], ["C", 0.1667, 0.6667, 0.503], ["C", 0.3333, 0.0, 0.503], ["C", 0.1667, 0.1667, 0.503], ["C", 0.3333, 0.5, 0.503], ["C", 0.5, 0.8333, 0.503], ["C", 0.5, 0.3333, 0.503], ["C", 0.6667, 0.6667, 0.503], ["C", 0.8333, 0.0, 0.503], ["C", 0.6667, 0.1667, 0.503], ["C", 0.8333, 0.5, 0.503], ["C", 0.0, 0.8333, 0.503], ["C", 0.0, 0.3333, 0.503], ["Si", 0.1667, 0.6667, 0.4593], ["Si", 0.3333, 0.0, 0.4593], ["Si", 0.1667, 0.1667, 0.4593], ["Si", 0.3333, 0.5, 0.4593], ["Si", 0.5, 0.8333, 0.4593], ["Si", 0.5, 0.3333, 0.4593], ["Si", 0.6667, 0.6667, 0.4593], ["Si", 0.8333, 0.0, 0.4593], ["Si", 0.6667, 0.1667, 0.4593], ["Si", 0.8333, 0.5, 0.4593], ["Si", 0.0, 0.8333, 0.4593], ["Si", 0.0, 0.3333, 0.4593], ["C", 1.0, 0.5, 0.4449], ["C", 0.1667, 0.8333, 0.4449], ["C", 0.0, 0.0, 0.4449], ["C", 0.1667, 0.3333, 0.4449], ["C", 0.3333, 0.6667, 0.4449], ["C", 0.3333, 0.1667, 0.4449], ["C", 0.5, 0.5, 0.4449], ["C", 0.6667, 0.8333, 0.4449], ["C", 0.5, 1.0, 0.4449], ["C", 0.6667, 0.3333, 0.4449], ["C", 0.8333, 0.6667, 0.4449], ["C", 0.8333, 0.1667, 0.4449], ["Si", 1.0, 0.5, 0.4011], ["Si", 0.1667, 0.8333, 0.4011], ["Si", 0.0, 0.0, 0.4011], ["Si", 0.1667, 0.3333, 0.4011], ["Si", 0.3333, 0.6667, 0.4011], ["Si", 0.3333, 0.1667, 0.4011], ["Si", 0.5, 0.5, 0.4011], ["Si", 0.6667, 0.8333, 0.4011], ["Si", 0.5, 1.0, 0.4011], ["Si", 0.6667, 0.3333, 0.4011], ["Si", 0.8333, 0.6667, 0.4011], ["Si", 0.8333, 0.1667, 0.4011], ["C", 0.1667, 0.6667, 0.3865], ["C", 0.3333, 0.0, 0.3865], ["C", 0.1667, 0.1667, 0.3865], ["C", 0.3333, 0.5, 0.3865], ["C", 0.5, 0.8333, 0.3865], ["C", 0.5, 0.3333, 0.3865], ["C", 0.6667, 0.6667, 0.3865], ["C", 0.8333, 0.0, 0.3865], ["C", 0.6667, 0.1667, 0.3865], ["C", 0.8333, 0.5, 0.3865], ["C", 0.0, 0.8333, 0.3865], ["C", 0.0, 0.3333, 0.3865], ["H", 0.1667, 0.6667, 0.3617], ["H", 0.3333, 0.0, 0.3617], ["H", 0.1667, 0.1667, 0.3617], ["H", 0.3333, 0.5, 0.3617], ["H", 0.5, 0.8333, 0.3617], ["H", 0.5, 0.3333, 0.3617], ["H", 0.6667, 0.6667, 0.3617], ["H", 0.8333, 0.0, 0.3617], ["H", 0.6667, 0.1667, 0.3617], ["H", 0.8333, 0.5, 0.3617], ["H", 0.0, 0.8333, 0.3617], ["H", 0.0, 0.3333, 0.3617], ["Si", 0.005, 0.5023, 0.0005], ["Si", 0.1698, 0.8371, 0.0008], ["Si", 0.9999, 0.0023, 0.0005], ["Si", 0.1673, 0.3336, 1.0], ["Si", 0.3371, 0.6686, 0.999], ["Si", 0.3365, 0.1681, 0.9991], ["Si", 0.503, 0.5002, 0.9975], ["Si", 0.667, 0.8316, 0.9995], ["Si", 0.5039, 0.0025, 0.0001], ["Si", 0.6681, 0.3354, 0.9987], ["Si", 0.8387, 0.6689, 0.9997], ["Si", 0.8322, 0.1685, 0.0014], ["C", 0.171, 0.6701, 0.0145], ["C", 0.3364, 0.0023, 0.0145], ["C", 0.1687, 0.1677, 0.0141], ["C", 0.3349, 0.501, 0.0134], ["C", 0.5016, 0.834, 0.0143], ["C", 0.5007, 0.334, 0.0139], ["C", 0.67, 0.6667, 0.0139], ["C", 0.8333, 0.0002, 0.0146], ["C", 0.6669, 0.1691, 0.0151], ["C", 0.8368, 0.5014, 0.0141], ["C", 0.0025, 0.8368, 0.0148], ["C", 0.002, 0.3347, 0.015], ["Si", 0.1677, 0.6674, 0.0582], ["Si", 0.3341, 0.0007, 0.0581], ["Si", 0.1674, 0.1671, 0.058], ["Si", 0.3338, 0.5002, 0.0576], ["Si", 0.5, 0.8332, 0.058], ["Si", 0.5, 0.3335, 0.0576], ["Si", 0.6671, 0.6663, 0.0576], ["Si", 0.8331, 0.9996, 0.0582], ["Si", 0.6663, 0.1673, 0.0583], ["Si", 0.8336, 0.5, 0.0579], ["Si", 0.0001, 0.8339, 0.0583], ["Si", 0.0004, 0.3338, 0.0584], ["C", 0.1667, 0.5, 0.0727], ["C", 0.3333, 0.8333, 0.0727], ["C", 0.1667, 1.0, 0.0727], ["C", 0.3333, 0.3333, 0.0727], ["C", 0.5, 0.6667, 0.0727], ["C", 0.5, 0.1667, 0.0727], ["C", 0.6667, 0.5, 0.0727], ["C", 0.8333, 0.8333, 0.0727], ["C", 0.6667, 1.0, 0.0727], ["C", 0.8333, 0.3333, 0.0727], ["C", 0.0, 0.6667, 0.0727], ["C", 0.0, 0.1667, 0.0727], ["Si", 0.1667, 0.5, 0.1165], ["Si", 0.3333, 0.8333, 0.1165], ["Si", 0.1667, 1.0, 0.1165], ["Si", 0.3333, 0.3333, 0.1165], ["Si", 0.5, 0.6667, 0.1165], ["Si", 0.5, 0.1667, 0.1165], ["Si", 0.6667, 0.5, 0.1165], ["Si", 0.8333, 0.8333, 0.1165], ["Si", 0.6667, 1.0, 0.1165], ["Si", 0.8333, 0.3333, 0.1165], ["Si", 0.0, 0.6667, 0.1165], ["Si", 0.0, 0.1667, 0.1165], ["C", 0.1667, 0.6667, 0.1311], ["C", 0.3333, 0.0, 0.1311], ["C", 0.1667, 0.1667, 0.1311], ["C", 0.3333, 0.5, 0.1311], ["C", 0.5, 0.8333, 0.1311], ["C", 0.5, 0.3333, 0.1311], ["C", 0.6667, 0.6667, 0.1311], ["C", 0.8333, 0.0, 0.1311], ["C", 0.6667, 0.1667, 0.1311], ["C", 0.8333, 0.5, 0.1311], ["C", 0.0, 0.8333, 0.1311], ["C", 0.0, 0.3333, 0.1311], ["Si", 0.1667, 0.6667, 0.1748], ["Si", 0.3333, 0.0, 0.1748], ["Si", 0.1667, 0.1667, 0.1748], ["Si", 0.3333, 0.5, 0.1748], ["Si", 0.5, 0.8333, 0.1748], ["Si", 0.5, 0.3333, 0.1748], ["Si", 0.6667, 0.6667, 0.1748], ["Si", 0.8333, 0.0, 0.1748], ["Si", 0.6667, 0.1667, 0.1748], ["Si", 0.8333, 0.5, 0.1748], ["Si", 0.0, 0.8333, 0.1748], ["Si", 0.0, 0.3333, 0.1748], ["C", 1.0, 0.5, 0.1892], ["C", 0.1667, 0.8333, 0.1892], ["C", 0.0, 0.0, 0.1892], ["C", 0.1667, 0.3333, 0.1892], ["C", 0.3333, 0.6667, 0.1892], ["C", 0.3333, 0.1667, 0.1892], ["C", 0.5, 0.5, 0.1892], ["C", 0.6667, 0.8333, 0.1892], ["C", 0.5, 1.0, 0.1892], ["C", 0.6667, 0.3333, 0.1892], ["C", 0.8333, 0.6667, 0.1892], ["C", 0.8333, 0.1667, 0.1892], ["Si", 1.0, 0.5, 0.233], ["Si", 0.1667, 0.8333, 0.233], ["Si", 0.0, 0.0, 0.233], ["Si", 0.1667, 0.3333, 0.233], ["Si", 0.3333, 0.6667, 0.233], ["Si", 0.3333, 0.1667, 0.233], ["Si", 0.5, 0.5, 0.233], ["Si", 0.6667, 0.8333, 0.233], ["Si", 0.5, 1.0, 0.233], ["Si", 0.6667, 0.3333, 0.233], ["Si", 0.8333, 0.6667, 0.233], ["Si", 0.8333, 0.1667, 0.233], ["C", 0.1667, 0.6667, 0.2476], ["C", 0.3333, 0.0, 0.2476], ["C", 0.1667, 0.1667, 0.2476], ["C", 0.3333, 0.5, 0.2476], ["C", 0.5, 0.8333, 0.2476], ["C", 0.5, 0.3333, 0.2476], ["C", 0.6667, 0.6667, 0.2476], ["C", 0.8333, 0.0, 0.2476], ["C", 0.6667, 0.1667, 0.2476], ["C", 0.8333, 0.5, 0.2476], ["C", 0.0, 0.8333, 0.2476], ["C", 0.0, 0.3333, 0.2476], ["H", 0.1667, 0.6667, 0.2724], ["H", 0.3333, 0.0, 0.2724], ["H", 0.1667, 0.1667, 0.2724], ["H", 0.3333, 0.5, 0.2724], ["H", 0.5, 0.8333, 0.2724], ["H", 0.5, 0.3333, 0.2724], ["H", 0.6667, 0.6667, 0.2724], ["H", 0.8333, 0.0, 0.2724], ["H", 0.6667, 0.1667, 0.2724], ["H", 0.8333, 0.5, 0.2724], ["H", 0.0, 0.8333, 0.2724], ["H", 0.0, 0.3333, 0.2724], ["O", 0.1262, 0.0083, 0.7285], ["Sn", 0.5318, 0.8649, 0.9335], ["O", 0.3379, 0.6977, 0.6727], ["O", 0.0747, 0.8401, 0.9074], ["O", 0.3157, 0.1064, 0.8979], ["O", 0.5633, 0.4103, 0.8886], ["O", 0.5096, 0.0008, 0.6706], ["O", 0.7474, 0.0056, 0.9134], ["O", 0.3432, 0.6712, 0.9602], ["O", 0.8181, 0.8137, 0.8759], ["O", 0.7939, 0.95, 0.8204], ["O", 0.8229, 0.1689, 0.9642], ["Sn", 0.9431, 0.1506, 0.9326], ["O", 0.4682, 0.956, 0.9013], ["O", 0.8481, 0.1594, 0.8592], ["O", 0.1547, 0.3261, 0.9617], ["O", 0.3083, 0.1964, 0.7783], ["O", 0.9921, 0.1722, 0.7189], ["Sn", 0.3159, 0.535, 0.738], ["Sn", 0.9799, 0.3504, 0.7041], ["O", 0.9064, 0.5652, 0.7788], ["Sn", 0.3924, 0.6062, 0.8672], ["O", 0.7345, 0.1633, 0.7928], ["Sn", 0.1105, 0.0098, 0.7754], ["Sn", 0.0195, 0.775, 0.7111], ["O", 0.1675, 0.6422, 0.9085], ["Sn", 0.9176, 0.1755, 0.8151], ["O", 0.2189, 0.9067, 0.7854], ["O", 0.5221, 0.7124, 0.9045], ["La", 0.2547, 0.8596, 0.8694], ["Sn", 0.2139, 0.1805, 0.8693], ["O", 0.1143, 0.9891, 0.8452], ["Sn", 0.8297, 0.9912, 0.7002], ["O", 0.1486, 0.3294, 0.6723], ["O", 0.1072, 0.4747, 0.7362], ["O", 0.2457, 0.64, 0.8476], ["O", 0.4471, 0.5094, 0.834], ["O", 0.9939, 0.4911, 0.6719], ["O", 0.8287, 0.6696, 0.6721], ["O", 0.1399, 0.2815, 0.8414], ["O", 0.5492, 0.8075, 0.8495], ["O", 0.379, 0.2429, 0.8377], ["O", 0.0582, 0.1659, 0.7863], ["Sn", 0.6562, 0.6393, 0.7018], ["O", 0.3331, 0.157, 0.9608], ["O", 0.3228, 0.3608, 0.7262], ["Sn", 0.7421, 0.9474, 0.8691], ["O", 0.6584, 0.9932, 0.7185], ["La", 0.9748, 0.4556, 0.8685], ["Sn", 0.6305, 0.1705, 0.7025], ["O", 0.5133, 0.5057, 0.671], ["O", 0.6654, 0.3362, 0.9617], ["O", 0.0011, 0.0178, 0.6712], ["O", 0.1635, 0.8411, 0.9625], ["O", 0.2887, 0.4418, 0.8971], ["O", 0.0014, 0.0128, 0.9617], ["O", 0.4529, 0.0454, 0.7267], ["O", 0.1564, 0.8433, 0.6726], ["Sn", 0.7472, 0.6202, 0.7764], ["O", 0.5009, 0.68, 0.717], ["O", 0.8269, 0.1665, 0.6712], ["O", 0.9892, 0.3943, 0.8124], ["O", 0.0284, 0.5151, 0.9627], ["O", 0.5075, 0.5015, 0.9607], ["O", 0.799, 0.3051, 0.7265], ["Sn", 0.9266, 0.7996, 0.8387], ["O", 0.2953, 0.5077, 0.7841], ["O", 0.3135, 0.733, 0.7414], ["O", 0.9281, 0.8307, 0.7903], ["La", 0.1709, 0.6641, 0.7896], ["O", 0.6078, 0.6947, 0.7742], ["Sn", 0.5897, 0.8186, 0.8036], ["Sn", 0.1945, 0.492, 0.9322], ["O", 0.6593, 0.8243, 0.9619], ["O", 0.8289, 0.8242, 0.7201], ["La", 0.6737, 0.6118, 0.9212], ["Sn", 0.5859, 0.4238, 0.8425], ["Sn", 0.1662, 0.0149, 0.9342], ["O", 0.0788, 0.1151, 0.9069], ["O", 0.652, 0.3173, 0.6713], ["Sn", 0.7969, 0.3721, 0.7984], ["O", 0.7361, 0.6263, 0.8252], ["O", 0.6903, 0.534, 0.7346], ["O", 0.8572, 0.6758, 0.9619], ["O", 0.6788, 0.8339, 0.67], ["La", 0.4617, 0.0898, 0.7792], ["Sn", 0.4472, 0.8428, 0.7076], ["Sn", 0.0116, 0.6609, 0.934], ["O", 0.7395, 0.3636, 0.8442], ["La", 0.5608, 0.2126, 0.9187], ["O", 0.5076, 0.0028, 0.9622], ["Sn", 0.1866, 0.1901, 0.7026], ["Sn", 0.2819, 0.335, 0.805], ["O", 0.4446, 0.8721, 0.7967], ["O", 0.0013, 0.3388, 0.9129], ["O", 0.3194, 0.1732, 0.6722], ["O", 0.6106, 0.3833, 0.7931], ["O", 0.8537, 0.5335, 0.9057], ["O", 0.0352, 0.6941, 0.8432]]}, "structure_after_r2scan": {"lattice_angstrom": [[9.228, 5.328, 0.0], [-9.228, 5.328, 0.0], [0.0, 0.0, 43.217]], "sites_fractional": [["Si", 0.9978, 0.4985, 0.6348], ["Si", 0.1648, 0.8317, 0.6347], ["Si", 0.9993, 0.0014, 0.6318], ["Si", 0.164, 0.3346, 0.6343], ["Si", 0.3333, 0.6713, 0.6358], ["Si", 0.3294, 0.1672, 0.6353], ["Si", 0.5005, 0.4998, 0.6341], ["Si", 0.6665, 0.8318, 0.6326], ["Si", 0.5001, 0.9989, 0.6329], ["Si", 0.6613, 0.3302, 0.6344], ["Si", 0.8317, 0.6658, 0.6333], ["Si", 0.8315, 0.1675, 0.6324], ["C", 0.1647, 0.6661, 0.6202], ["C", 0.3319, 1.0, 0.6207], ["C", 0.1652, 0.1682, 0.6193], ["C", 0.3324, 0.5019, 0.621], ["C", 0.5001, 0.8329, 0.6192], ["C", 0.4963, 0.3315, 0.6197], ["C", 0.6664, 0.6661, 0.6189], ["C", 0.8323, 0.0007, 0.619], ["C", 0.6653, 0.1665, 0.6189], ["C", 0.8307, 0.4986, 0.6203], ["C", 0.9994, 0.8334, 0.6195], ["C", 0.9985, 0.3336, 0.6193], ["Si", 0.1664, 0.6665, 0.5764], ["Si", 0.3329, 0.0, 0.5763], ["Si", 0.1669, 0.1675, 0.5757], ["Si", 0.333, 0.5005, 0.5766], ["Si", 0.4996, 0.8327, 0.5757], ["Si", 0.499, 0.3327, 0.5761], ["Si", 0.6664, 0.6661, 0.5755], ["Si", 0.833, 0.0003, 0.5753], ["Si", 0.6663, 0.1668, 0.5756], ["Si", 0.8326, 0.4996, 0.5762], ["Si", 0.0001, 0.833, 0.5757], ["Si", 0.9999, 0.3337, 0.5758], ["C", 0.1667, 0.5, 0.5614], ["C", 0.3333, 0.8333, 0.5614], ["C", 0.1667, 1.0, 0.5614], ["C", 0.3333, 0.3333, 0.5614], ["C", 0.5, 0.6667, 0.5614], ["C", 0.5, 0.1667, 0.5614], ["C", 0.6667, 0.5, 0.5614], ["C", 0.8333, 0.8333, 0.5614], ["C", 0.6667, 1.0, 0.5614], ["C", 0.8333, 0.3333, 0.5614], ["C", 0.0, 0.6667, 0.5614], ["C", 0.0, 0.1667, 0.5614], ["Si", 0.1667, 0.5, 0.5176], ["Si", 0.3333, 0.8333, 0.5176], ["Si", 0.1667, 1.0, 0.5176], ["Si", 0.3333, 0.3333, 0.5176], ["Si", 0.5, 0.6667, 0.5176], ["Si", 0.5, 0.1667, 0.5176], ["Si", 0.6667, 0.5, 0.5176], ["Si", 0.8333, 0.8333, 0.5176], ["Si", 0.6667, 1.0, 0.5176], ["Si", 0.8333, 0.3333, 0.5176], ["Si", 0.0, 0.6667, 0.5176], ["Si", 0.0, 0.1667, 0.5176], ["C", 0.1667, 0.6667, 0.503], ["C", 0.3333, 0.0, 0.503], ["C", 0.1667, 0.1667, 0.503], ["C", 0.3333, 0.5, 0.503], ["C", 0.5, 0.8333, 0.503], ["C", 0.5, 0.3333, 0.503], ["C", 0.6667, 0.6667, 0.503], ["C", 0.8333, 0.0, 0.503], ["C", 0.6667, 0.1667, 0.503], ["C", 0.8333, 0.5, 0.503], ["C", 0.0, 0.8333, 0.503], ["C", 0.0, 0.3333, 0.503], ["Si", 0.1667, 0.6667, 0.4593], ["Si", 0.3333, 0.0, 0.4593], ["Si", 0.1667, 0.1667, 0.4593], ["Si", 0.3333, 0.5, 0.4593], ["Si", 0.5, 0.8333, 0.4593], ["Si", 0.5, 0.3333, 0.4593], ["Si", 0.6667, 0.6667, 0.4593], ["Si", 0.8333, 0.0, 0.4593], ["Si", 0.6667, 0.1667, 0.4593], ["Si", 0.8333, 0.5, 0.4593], ["Si", 0.0, 0.8333, 0.4593], ["Si", 0.0, 0.3333, 0.4593], ["C", 1.0, 0.5, 0.4449], ["C", 0.1667, 0.8333, 0.4449], ["C", 0.0, 0.0, 0.4449], ["C", 0.1667, 0.3333, 0.4449], ["C", 0.3333, 0.6667, 0.4449], ["C", 0.3333, 0.1667, 0.4449], ["C", 0.5, 0.5, 0.4449], ["C", 0.6667, 0.8333, 0.4449], ["C", 0.5, 1.0, 0.4449], ["C", 0.6667, 0.3333, 0.4449], ["C", 0.8333, 0.6667, 0.4449], ["C", 0.8333, 0.1667, 0.4449], ["Si", 1.0, 0.5, 0.4011], ["Si", 0.1667, 0.8333, 0.4011], ["Si", 0.0, 0.0, 0.4011], ["Si", 0.1667, 0.3333, 0.4011], ["Si", 0.3333, 0.6667, 0.4011], ["Si", 0.3333, 0.1667, 0.4011], ["Si", 0.5, 0.5, 0.4011], ["Si", 0.6667, 0.8333, 0.4011], ["Si", 0.5, 1.0, 0.4011], ["Si", 0.6667, 0.3333, 0.4011], ["Si", 0.8333, 0.6667, 0.4011], ["Si", 0.8333, 0.1667, 0.4011], ["C", 0.1667, 0.6667, 0.3865], ["C", 0.3333, 0.0, 0.3865], ["C", 0.1667, 0.1667, 0.3865], ["C", 0.3333, 0.5, 0.3865], ["C", 0.5, 0.8333, 0.3865], ["C", 0.5, 0.3333, 0.3865], ["C", 0.6667, 0.6667, 0.3865], ["C", 0.8333, 0.0, 0.3865], ["C", 0.6667, 0.1667, 0.3865], ["C", 0.8333, 0.5, 0.3865], ["C", 0.0, 0.8333, 0.3865], ["C", 0.0, 0.3333, 0.3865], ["H", 0.1667, 0.6667, 0.3617], ["H", 0.3333, 0.0, 0.3617], ["H", 0.1667, 0.1667, 0.3617], ["H", 0.3333, 0.5, 0.3617], ["H", 0.5, 0.8333, 0.3617], ["H", 0.5, 0.3333, 0.3617], ["H", 0.6667, 0.6667, 0.3617], ["H", 0.8333, 0.0, 0.3617], ["H", 0.6667, 0.1667, 0.3617], ["H", 0.8333, 0.5, 0.3617], ["H", 0.0, 0.8333, 0.3617], ["H", 0.0, 0.3333, 0.3617], ["Si", 0.004, 0.5002, 0.001], ["Si", 0.1686, 0.8351, 0.0011], ["Si", 0.9988, 0.0007, 0.001], ["Si", 0.1663, 0.3315, 0.0004], ["Si", 0.3361, 0.6669, 0.9994], ["Si", 0.3352, 0.1659, 0.9993], ["Si", 0.5016, 0.4985, 0.9981], ["Si", 0.6667, 0.8301, 0.0001], ["Si", 0.5029, 0.0005, 0.0004], ["Si", 0.6667, 0.3336, 0.9992], ["Si", 0.8375, 0.6669, 0.0001], ["Si", 0.8313, 0.1667, 0.0017], ["C", 0.1701, 0.6686, 0.0145], ["C", 0.3356, 0.0005, 0.0144], ["C", 0.1679, 0.166, 0.0142], ["C", 0.3339, 0.4995, 0.0135], ["C", 0.5009, 0.8324, 0.0144], ["C", 0.4996, 0.3324, 0.014], ["C", 0.669, 0.6651, 0.014], ["C", 0.8325, 0.9988, 0.0147], ["C", 0.6661, 0.1675, 0.0151], ["C", 0.8359, 0.4996, 0.0141], ["C", 0.0015, 0.8351, 0.0148], ["C", 0.0011, 0.3329, 0.0151], ["Si", 0.1677, 0.6672, 0.0583], ["Si", 0.334, 0.0004, 0.0582], ["Si", 0.1672, 0.1668, 0.0581], ["Si", 0.3335, 0.4999, 0.0577], ["Si", 0.4998, 0.8329, 0.0581], ["Si", 0.4997, 0.333, 0.0577], ["Si", 0.667, 0.666, 0.0578], ["Si", 0.833, 0.9993, 0.0584], ["Si", 0.6662, 0.167, 0.0583], ["Si", 0.8334, 0.4996, 0.058], ["Si", 0.9999, 0.8337, 0.0584], ["Si", 0.0002, 0.3335, 0.0585], ["C", 0.1667, 0.5, 0.0727], ["C", 0.3333, 0.8333, 0.0727], ["C", 0.1667, 1.0, 0.0727], ["C", 0.3333, 0.3333, 0.0727], ["C", 0.5, 0.6667, 0.0727], ["C", 0.5, 0.1667, 0.0727], ["C", 0.6667, 0.5, 0.0727], ["C", 0.8333, 0.8333, 0.0727], ["C", 0.6667, 1.0, 0.0727], ["C", 0.8333, 0.3333, 0.0727], ["C", 0.0, 0.6667, 0.0727], ["C", 0.0, 0.1667, 0.0727], ["Si", 0.1667, 0.5, 0.1165], ["Si", 0.3333, 0.8333, 0.1165], ["Si", 0.1667, 1.0, 0.1165], ["Si", 0.3333, 0.3333, 0.1165], ["Si", 0.5, 0.6667, 0.1165], ["Si", 0.5, 0.1667, 0.1165], ["Si", 0.6667, 0.5, 0.1165], ["Si", 0.8333, 0.8333, 0.1165], ["Si", 0.6667, 1.0, 0.1165], ["Si", 0.8333, 0.3333, 0.1165], ["Si", 0.0, 0.6667, 0.1165], ["Si", 0.0, 0.1667, 0.1165], ["C", 0.1667, 0.6667, 0.1311], ["C", 0.3333, 0.0, 0.1311], ["C", 0.1667, 0.1667, 0.1311], ["C", 0.3333, 0.5, 0.1311], ["C", 0.5, 0.8333, 0.1311], ["C", 0.5, 0.3333, 0.1311], ["C", 0.6667, 0.6667, 0.1311], ["C", 0.8333, 0.0, 0.1311], ["C", 0.6667, 0.1667, 0.1311], ["C", 0.8333, 0.5, 0.1311], ["C", 0.0, 0.8333, 0.1311], ["C", 0.0, 0.3333, 0.1311], ["Si", 0.1667, 0.6667, 0.1748], ["Si", 0.3333, 0.0, 0.1748], ["Si", 0.1667, 0.1667, 0.1748], ["Si", 0.3333, 0.5, 0.1748], ["Si", 0.5, 0.8333, 0.1748], ["Si", 0.5, 0.3333, 0.1748], ["Si", 0.6667, 0.6667, 0.1748], ["Si", 0.8333, 0.0, 0.1748], ["Si", 0.6667, 0.1667, 0.1748], ["Si", 0.8333, 0.5, 0.1748], ["Si", 0.0, 0.8333, 0.1748], ["Si", 0.0, 0.3333, 0.1748], ["C", 1.0, 0.5, 0.1892], ["C", 0.1667, 0.8333, 0.1892], ["C", 0.0, 0.0, 0.1892], ["C", 0.1667, 0.3333, 0.1892], ["C", 0.3333, 0.6667, 0.1892], ["C", 0.3333, 0.1667, 0.1892], ["C", 0.5, 0.5, 0.1892], ["C", 0.6667, 0.8333, 0.1892], ["C", 0.5, 1.0, 0.1892], ["C", 0.6667, 0.3333, 0.1892], ["C", 0.8333, 0.6667, 0.1892], ["C", 0.8333, 0.1667, 0.1892], ["Si", 1.0, 0.5, 0.233], ["Si", 0.1667, 0.8333, 0.233], ["Si", 0.0, 0.0, 0.233], ["Si", 0.1667, 0.3333, 0.233], ["Si", 0.3333, 0.6667, 0.233], ["Si", 0.3333, 0.1667, 0.233], ["Si", 0.5, 0.5, 0.233], ["Si", 0.6667, 0.8333, 0.233], ["Si", 0.5, 1.0, 0.233], ["Si", 0.6667, 0.3333, 0.233], ["Si", 0.8333, 0.6667, 0.233], ["Si", 0.8333, 0.1667, 0.233], ["C", 0.1667, 0.6667, 0.2476], ["C", 0.3333, 0.0, 0.2476], ["C", 0.1667, 0.1667, 0.2476], ["C", 0.3333, 0.5, 0.2476], ["C", 0.5, 0.8333, 0.2476], ["C", 0.5, 0.3333, 0.2476], ["C", 0.6667, 0.6667, 0.2476], ["C", 0.8333, 0.0, 0.2476], ["C", 0.6667, 0.1667, 0.2476], ["C", 0.8333, 0.5, 0.2476], ["C", 0.0, 0.8333, 0.2476], ["C", 0.0, 0.3333, 0.2476], ["H", 0.1667, 0.6667, 0.2724], ["H", 0.3333, 0.0, 0.2724], ["H", 0.1667, 0.1667, 0.2724], ["H", 0.3333, 0.5, 0.2724], ["H", 0.5, 0.8333, 0.2724], ["H", 0.5, 0.3333, 0.2724], ["H", 0.6667, 0.6667, 0.2724], ["H", 0.8333, 0.0, 0.2724], ["H", 0.6667, 0.1667, 0.2724], ["H", 0.8333, 0.5, 0.2724], ["H", 0.0, 0.8333, 0.2724], ["H", 0.0, 0.3333, 0.2724], ["O", 0.1293, 0.0041, 0.7275], ["Sn", 0.5304, 0.8583, 0.9345], ["O", 0.3384, 0.694, 0.6729], ["O", 0.0713, 0.8346, 0.9077], ["O", 0.3108, 0.0979, 0.898], ["O", 0.5615, 0.4015, 0.889], ["O", 0.5119, 0.9986, 0.6709], ["O", 0.7453, 0.001, 0.9137], ["O", 0.3425, 0.6685, 0.9602], ["O", 0.8163, 0.806, 0.8762], ["O", 0.7959, 0.9412, 0.8203], ["O", 0.8225, 0.1654, 0.9644], ["Sn", 0.9419, 0.1453, 0.9332], ["O", 0.4649, 0.9471, 0.9019], ["O", 0.8481, 0.1509, 0.8591], ["O", 0.1533, 0.3221, 0.962], ["O", 0.3067, 0.1869, 0.7777], ["O", 0.9949, 0.1686, 0.7185], ["Sn", 0.3185, 0.5386, 0.7393], ["Sn", 0.98, 0.3505, 0.7038], ["O", 0.9068, 0.5558, 0.7786], ["Sn", 0.3927, 0.5998, 0.8679], ["O", 0.7338, 0.1538, 0.7927], ["Sn", 0.1099, 0.0002, 0.7763], ["Sn", 0.0073, 0.8427, 0.6968], ["O", 0.1657, 0.6378, 0.909], ["Sn", 0.9173, 0.1668, 0.8151], ["O", 0.2197, 0.8996, 0.7862], ["O", 0.5228, 0.707, 0.9049], ["La", 0.2531, 0.8512, 0.8711], ["Sn", 0.2105, 0.1718, 0.8692], ["O", 0.11, 0.9845, 0.8442], ["Sn", 0.8205, 0.9983, 0.6997], ["O", 0.1493, 0.3265, 0.6725], ["O", 0.107, 0.4613, 0.7371], ["O", 0.2448, 0.6325, 0.8482], ["O", 0.4459, 0.5004, 0.835], ["O", 0.9942, 0.4903, 0.6722], ["O", 0.8358, 0.678, 0.6722], ["O", 0.1398, 0.2736, 0.8409], ["O", 0.549, 0.8007, 0.8496], ["O", 0.3787, 0.234, 0.8376], ["O", 0.0563, 0.1553, 0.786], ["Sn", 0.6508, 0.6377, 0.7018], ["O", 0.3297, 0.1525, 0.9608], ["O", 0.3359, 0.3684, 0.7275], ["Sn", 0.741, 0.9401, 0.8699], ["O", 0.6517, 0.9897, 0.7201], ["La", 0.9723, 0.4482, 0.8691], ["Sn", 0.6258, 0.1695, 0.7023], ["O", 0.5143, 0.5029, 0.6712], ["O", 0.6625, 0.3341, 0.9619], ["O", 0.996, 0.0003, 0.671], ["O", 0.1612, 0.8381, 0.9626], ["O", 0.2849, 0.4365, 0.8975], ["O", 0.9989, 0.009, 0.9618], ["O", 0.4472, 0.0434, 0.7264], ["O", 0.1567, 0.8307, 0.6732], ["Sn", 0.7474, 0.6092, 0.7769], ["O", 0.504, 0.6842, 0.7184], ["O", 0.8276, 0.1639, 0.6714], ["O", 0.9877, 0.3856, 0.8127], ["O", 0.0282, 0.512, 0.9629], ["O", 0.5049, 0.499, 0.961], ["O", 0.7976, 0.2967, 0.7265], ["Sn", 0.9244, 0.7928, 0.8389], ["O", 0.2968, 0.5021, 0.7849], ["O", 0.3075, 0.7293, 0.7411], ["O", 0.9274, 0.8205, 0.7897], ["La", 0.1684, 0.6545, 0.7926], ["O", 0.6063, 0.6817, 0.7747], ["Sn", 0.5924, 0.8095, 0.8039], ["Sn", 0.1923, 0.4874, 0.9329], ["O", 0.6596, 0.8218, 0.9623], ["O", 0.8355, 0.8328, 0.7197], ["La", 0.6706, 0.603, 0.9223], ["Sn", 0.5846, 0.4157, 0.8431], ["Sn", 0.1619, 0.0089, 0.9347], ["O", 0.0759, 0.1089, 0.9068], ["O", 0.6509, 0.3174, 0.6718], ["Sn", 0.7958, 0.3625, 0.7982], ["O", 0.7349, 0.6177, 0.8255], ["O", 0.7087, 0.5449, 0.7329], ["O", 0.8551, 0.6718, 0.9621], ["O", 0.6805, 0.8317, 0.6708], ["La", 0.4624, 0.0781, 0.7797], ["Sn", 0.4403, 0.8406, 0.7073], ["Sn", 0.0095, 0.6565, 0.9346], ["O", 0.7357, 0.3534, 0.8437], ["La", 0.5534, 0.203, 0.9205], ["O", 0.5065, 0.9989, 0.9624], ["Sn", 0.1979, 0.2052, 0.7033], ["Sn", 0.2828, 0.3267, 0.8049], ["O", 0.4459, 0.8611, 0.7965], ["O", 0.9997, 0.3335, 0.9134], ["O", 0.312, 0.1629, 0.6729], ["O", 0.6116, 0.3782, 0.792], ["O", 0.8542, 0.5281, 0.9059], ["O", 0.0342, 0.6875, 0.8429]]}, "definitions": "The barrier for holes is the channel's valence edge less the insulator's, and that for electrons is the insulator's conduction edge less the channel's. By our own rule, the glass's valence edge passes over one filled level for every 20 anions, which in oxides usually puts it 0.2 to 0.7 eV under the highest, and with nitrogen can put it further. Its conduction edge passes over up to as many empty levels that are spread over fewer than ten atoms.", "run_times": ["r²SCAN and HSE06 on the channel's crystal (8 atoms): 8 s on 16 vCPUs (Intel Xeon).", "melt, quench and vibrations of the glass with PET-MAD, 6 runs (116 atoms): 1,493 to 1,889 s each on 4 vCPUs (AMD EPYC, Intel Xeon).", "r²SCAN relaxation of the glass in the DFT code, 6 runs (116 atoms): 153 to 797 s each on 16 vCPUs (AMD EPYC, Intel Xeon).", "levels of the glass in the DFT code, once with HSE06 and twice with dielectric-dependent PBE0, 6 runs (116 atoms): 384 to 1,039 s each on 16 vCPUs (AMD EPYC, Intel Xeon).", "melt and quench of the insulator on the channel with PET-MAD, 10 runs (267 atoms): 679 to 1,746 s each on 16 vCPUs (AMD EPYC, Intel Xeon).", "r²SCAN relaxation of the stack in the DFT code, 10 runs (363 atoms): 185 to 957 s each on 16 vCPUs (AMD EPYC, Intel Xeon)."]}